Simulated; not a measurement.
{"formula": "TiNi2Pd6", "space_group": "C2/m", "property": "electric field gradients and quadrupole couplings", "method": {"name": "r²SCAN", "program": "our DFT code", "known_error": "In our tests on 74 crystals, none a known magnet or with a U, 83 quadrupole couplings lay typically 10% from the measured ones, but small ones can be far off, and in four salts with nearly degenerate d orbitals Fe's Mössbauer splittings were mostly 1.6 to 3 times too large."}, "notes": ["The gradients are for atoms at rest. Vzz is the tensor's principal value of largest size. A coupling is the size of eQVzz/h, for the isotope's tabulated quadrupole moment Q (Stone, IAEA, INDC(NDS)-0833, 2021). A site's number counts its element's sites in the structure's order.", "The gradient at Ni is less sure than the known error says. In our repeats of gradients over 0.3 × 10²¹ V/m² that passed our other checks, our DFT code's and VASP's sizes differed by over a quarter at 17 of 48 sites of Ni and 12 of 44 of Ir, against 4% of all others.", "The gradients are those of the magnetic state, whose order, uneven filling of the orbitals or slight distortion can give a site a gradient or an asymmetry that the structure's symmetry forbids. Where it makes a site's atoms differ, the largest is given. An NQR line leaves out the hyperfine field of that order, which would split it.", "The remaining notes are on the crystal's structure and ground state.", "r²SCAN can give a metal moments that are too large, or that the real one lacks, and can choose the wrong order."], "caution": "Some of these results are doubtful; see the notes after them.", "values": {"sites": {"Ti": {"Vzz_1e21_V_per_m2": -1.43, "asymmetry": 0.28, "Vzz_axis": "at 20° to its shortest bond (to Pd)", "isotope": "49Ti", "quadrupole_coupling_size_MHz": 8.54, "highest_NQR_line_MHz": 1.82}, "Ni": {"Vzz_1e21_V_per_m2": -1.83, "asymmetry": 0.09, "isotope": "61Ni", "quadrupole_coupling_size_MHz": 7.19, "highest_NQR_line_MHz": 3.6}, "Pd1": {"Vzz_1e21_V_per_m2": 7.68, "asymmetry": 0.01, "isotope": "105Pd", "quadrupole_coupling_size_MHz": 123, "highest_NQR_line_MHz": 36.8}, "Pd2": {"Vzz_1e21_V_per_m2": 1.0, "asymmetry": 0.2, "isotope": "105Pd", "quadrupole_coupling_size_MHz": 15.9, "highest_NQR_line_MHz": 4.74}, "Pd3": {"Vzz_1e21_V_per_m2": 6.87, "asymmetry": 0.44, "isotope": "105Pd", "quadrupole_coupling_size_MHz": 110, "highest_NQR_line_MHz": 31.7}}}, "structure": {"cell": {"a": 8.444, "b": 3.888, "c": 8.016, "beta": 106.43}, "sites": [["Ti", "2a", 0, 0, 0], ["Ni", "4i", 0.332, 0, 0.774], ["Pd", "4i", 0.0024, 0, 0.3199], ["Pd", "4i", 0.3335, 0, 0.4443], ["Pd", "4i", 0.3349, 0, 0.1057]], "relaxed_in": "r²SCAN", "starting_structure": "a calculated one from the Alexandria database"}, "ground_state": {"method": "r²SCAN", "program": "our DFT code", "energy_above_hull_meV_per_atom": 83, "magnetic_order": "ferromagnetic", "kind_of_order_is_decided_in_this_method": false}, "notes_on_the_results": {"notes": ["The gradient at Pd1, Pd2 and Pd3 is what is left of large parts that cancel. In our repeats of gradients over 0.3 × 10²¹ V/m² that passed our other checks, our DFT code's and VASP's sizes differed by over a quarter at 3 of 36 sites of Pd and 12 of 55 of Pt.", "At Ni, Pd1, Pd2 and Pd3, a coarser mesh of k-points may change the gradient by up to a quarter, or by 0.04 × 10²¹ V/m² where it is small.", "The remaining notes are on the crystal's structure and ground state.", "The magnetic order is undecided, since the lowest states are too close to rank with confidence."]}, "run_times": {"this_property": ["Our DFT code, r²SCAN single point with electric field gradients, 2 runs (9 atoms, spin-polarised): 88 s (1,536 k-points) and 8.4 min (3,456 k-points) on 16 vCPUs."]}}